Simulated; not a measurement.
{"conductor": "Cu (fcc)", "space_group": "Fm-3m (225)", "shape": "a free-standing wire along [100]", "atoms_in_the_bare_cut's_repeat": "Cu14", "nominal_diameter_nm_at_r²SCAN's_lattice": 0.75, "series": ["The wires of Cu (fcc) along [100]", "Conductors' bare wires of about 0.8 nm in diameter"], "about": "The ballistic conductance counts the channels that are open along the current, with the atoms at rest. It's the most that this perfect periodic structure could pass, with ideal contacts, and isn't a resistivity: a real line conducts far less once it's longer than a mean free path, and roughness can scatter its surface's states most.", "method": "Plane-wave PAW DFT in VASP, in r²SCAN, PBEsol and RPBE, at 450 eV, with the datasets Cu, about 11 Å of vacuum and no dipole correction. The structure is r²SCAN's, and in PBEsol and RPBE it's scaled evenly to that method's own bulk volume, without being relaxed again. The self-consistent run, which gives the work function, has a Gaussian smearing of 0.06 eV, and k-points that span 60 Å or more. In its fixed potential we took the bands and their slopes at 46 k-points in r²SCAN, on a mesh that is 3 times as fine near the Fermi level. Our own script then continued each level linearly across its cell of that mesh, found the chemical potential at 300 K, and averaged the number of open channels over the electrons' energies. The bulk's values are calculated likewise, along the same direction. The nominal diameter and cross-section are those of a cylinder that holds the conductor's atoms at the bulk's mean volume for an atom. The excess energy is at 0 K, over as much of the bulk crystal as its atoms make. 1 fΩ m² is 10⁻¹⁵ Ω m², and one quantum is 77.5 µS.", "structure_found_by": "Of the round cuts of about this diameter through the crystal, we took the one that breaks the fewest bonds for its girth, by a count of bonds and not by DFT. It keeps r²SCAN's bulk lattice along its axis, in the shortest repeat. PBEsol relaxed all its atoms, both as cut and from a shaken start with no symmetry. The shaken one ended no lower, to within 6 meV, so r²SCAN then relaxed the other. Longer repeats and other packings weren't searched, so it needn't be the lowest form, and a real wire might reconstruct or break up. r²SCAN's relaxation has 0.1 eV of smearing, and k-points that span 40 Å or more. With those it also tried a start with parallel moments and one with mixed signs. No moment of 0.1 μB stayed that lowers the cell by 3 meV, so the final runs start with no spin. r²SCAN was also searched again with its final run's settings, from parallel and mixed moments, and the lowest settled state is taken if it's over 3 meV lower, in that method alone and with no further relaxation.", "tests": "Our sums gave free electrons' exact conductance within 1% in one, two and three dimensions, but they can miscount at a node or a small gap, usually upwards, unless the mesh there is very fine. Several metals' bulk conductances are within about 1% of those that a second code, our DFT code, gave by another method, and CoSi's and CuAl2's within 3%. A finer mesh moved most tested bulks' by at most about 1%. In six wires, of Cu, Ru, Mo, NiAl, CoSi and NbAs, a cutoff of 600 eV, 5 Å more vacuum or denser k-points in the self-consistent run moved r²SCAN's conductance by at most 1.3%, its excess energy by 0.2% and its work function by 0.09 eV (2%). Two other settings matter more. ", "lab_check": "The conductance hasn't been checked against measurements. The work functions missed our check, on 24 clean faces of ten elements, in films of 1.5 nm or more, against Derry, Kern and Worth's recommended values (as arXiv:1902.07811 quotes them). On average r²SCAN's were 0.28 eV (5.9%) off, PBEsol's 0.20 eV (4.2%) and RPBE's 0.41 eV (8.7%), mostly too low, where our mark was 5%. Their changes between faces were 38 to 43% off, against a mark of 35%, though about 89% had the right sign.", "results": {"r²SCAN": {"ballistic_conductance_along": {"[100]": {"in_quanta_of_2e2_over_h": 6.84, "per_area_of_the_cross_section_per_fOhm_m2": 1.18, "the_bulk's_per_fOhm_m2": 1.11, "over_the_bulk's": 1.07, "quanta_with_the_chemical_potential_shifted_by_eV": {"-0.2": 4.28, "-0.1": 5.71, "+0.1": 7.89, "+0.2": 7.74}, "conductivity_over_the_bulk's_if_all_states_had_one_lifetime": 0.876}}, "density_of_states_at_the_chemical_potential_per_eV_and_atom_of_the_conductor": 0.421, "the_bulk's_density_of_states": 0.282, "work_function_eV": 4.08, "excess_energy_eV_per_atom": 0.749, "excess_energy_per_nominal_surface_J_m2": 1.98}, "PBEsol": {"lengths_scaled_by": 0.9966, "ballistic_conductance_along": {"[100]": {"in_quanta_of_2e2_over_h": 6.72, "per_area_of_the_cross_section_per_fOhm_m2": 1.17, "the_bulk's_per_fOhm_m2": 1.12, "over_the_bulk's": 1.05, "quanta_with_the_chemical_potential_shifted_by_eV": {"-0.2": 4.36, "-0.1": 5.71, "+0.1": 7.88, "+0.2": 7.73}, "conductivity_over_the_bulk's_if_all_states_had_one_lifetime": 0.864}}, "density_of_states_at_the_chemical_potential_per_eV_and_atom_of_the_conductor": 0.427, "the_bulk's_density_of_states": 0.295, "work_function_eV": 4.2, "excess_energy_eV_per_atom": 0.773, "excess_energy_per_nominal_surface_J_m2": 2.06}, "RPBE": {"lengths_scaled_by": 1.0272, "ballistic_conductance_along": {"[100]": {"in_quanta_of_2e2_over_h": 6.89, "per_area_of_the_cross_section_per_fOhm_m2": 1.13, "the_bulk's_per_fOhm_m2": 1.05, "over_the_bulk's": 1.08, "quanta_with_the_chemical_potential_shifted_by_eV": {"-0.2": 4.17, "-0.1": 5.49, "+0.1": 7.9, "+0.2": 7.47}, "conductivity_over_the_bulk's_if_all_states_had_one_lifetime": 0.868}}, "density_of_states_at_the_chemical_potential_per_eV_and_atom_of_the_conductor": 0.468, "the_bulk's_density_of_states": 0.309, "work_function_eV": 3.94, "excess_energy_eV_per_atom": 0.562, "excess_energy_per_nominal_surface_J_m2": 1.41}}, "agreement_on_the_conductance_per_area": {"[100]": {"range_across_methods_as_percent_of_their_mean": 5, "it_is": "above the bulk's in every method"}}, "inside_the_wire": {"about": "In r²SCAN. The shares of the conductance along [100] weigh each state by its projections on the atoms' spheres, which favour d orbitals.", "a_bond_joins_atoms_of_the_ideal_cut_within_A": 3.03, "percent_of_the_bulk's_bonds_lost": 33, "mean_change_in_a_bond's_length_percent": -2.0, "widest_distance_across_between_nuclei_A": 6.2, "percent_of_atoms_that_lost_a_bond": 86, "percent_of_the_conductance_on_those": 86}, "structure_in_r²SCAN": {"repeat_A": [[3.5756, 0.0, 0.0]], "currents'_directions": {"[100]": [1.0, 0.0, 0.0]}, "atoms_A": [["Cu", 0.0, 3.578, 7.563], ["Cu", 1.788, 4.803, 8.782], ["Cu", 1.788, 4.781, 6.222], ["Cu", 1.788, 2.323, 8.85], ["Cu", 0.0, 6.138, 7.573], ["Cu", 1.788, 2.312, 6.366], ["Cu", 0.0, 3.519, 10.047], ["Cu", 0.0, 3.503, 5.135], ["Cu", 0.0, 1.197, 7.626], ["Cu", 0.0, 6.005, 10.047], ["Cu", 0.0, 6.001, 5.144], ["Cu", 1.788, 7.23, 8.853], ["Cu", 1.788, 7.21, 6.354], ["Cu", 1.788, 4.751, 11.165]]}, "run_times": ["r²SCAN relaxation of a bulk crystal, in VASP (1 atoms): 18 s on 16 vCPUs (AMD EPYC).", "r²SCAN bands of a bulk crystal, in VASP (1 atoms): 175 s on 16 vCPUs (AMD EPYC).", "PBEsol relaxation of a bulk crystal, in VASP, 2 runs (1 atoms): 5 to 10 s each on 16 vCPUs (AMD EPYC).", "PBEsol bands of a bulk crystal, in VASP (1 atoms): 83 s on 16 vCPUs (AMD EPYC).", "RPBE relaxation of a bulk crystal, in VASP, 2 runs (1 atoms): 6 to 14 s each on 16 vCPUs (AMD EPYC).", "RPBE bands of a bulk crystal, in VASP (1 atoms): 78 s on 16 vCPUs (AMD EPYC).", "PBEsol relaxation of a wire, in VASP, 2 runs (14 atoms): 152 to 220 s each on 32 vCPUs (AMD EPYC).", "r²SCAN relaxation of a wire, in VASP (14 atoms): 489 s on 32 vCPUs (AMD EPYC).", "r²SCAN single point of a wire, in VASP, 4 runs (14 atoms): 188 to 344 s each on 32 vCPUs (AMD EPYC, Intel Xeon).", "r²SCAN bands of a wire, in VASP (14 atoms): 760 s on 32 vCPUs (Intel Xeon).", "r²SCAN single point of a bulk crystal, in VASP (1 atoms): 35 s on 16 vCPUs (AMD EPYC).", "PBEsol bands of a wire, in VASP (14 atoms): 339 s on 32 vCPUs (AMD EPYC).", "PBEsol single point of a bulk crystal, in VASP (1 atoms): 22 s on 16 vCPUs (AMD EPYC).", "RPBE bands of a wire, in VASP (14 atoms): 370 s on 32 vCPUs (AMD EPYC).", "RPBE single point of a bulk crystal, in VASP (1 atoms): 20 s on 16 vCPUs (AMD EPYC)."]}